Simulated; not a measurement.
{"formula": "Ca6AgAu2", "space_group": "Immm", "property": "plasma frequency and Fermi velocity", "method": {"name": "r²SCAN", "program": "The DFT code and BoltzTraP2 26.3.1", "known_error": "In our tests on 28 metals, its plasma frequencies missed the measured ones by 13% in the median and were mostly too high, most of all in the magnets Fe and FeSn, at 1.7 and 2.6 times the measured."}, "notes": ["BoltzTraP2 interpolated the bands from 3375 irreducible k-points. The sums over the Fermi surface are at 300 K, without spin–orbit coupling. The plasma frequency is Drude's, unscreened. All electrons are taken to have one mean free path λ, which isn't calculated. Correlations that make electrons heavier are left out."], "values": {"plasma_frequency_eV": 2.44, "rms_fermi_velocity_1e5_m_per_s": 3.21, "resistivity_times_mean_free_path_1e-16_ohm_m2": 29.0, "lowest_plasma_frequency_eV": 2.23, "highest_plasma_frequency_eV": 2.62, "resistivity_times_mean_free_path_along_best_axis_1e-16_ohm_m2": 27.0, "resistivity_times_mean_free_path_along_worst_axis_1e-16_ohm_m2": 32.7}, "structure": {"cell": {"a": 9.702, "b": 10.101, "c": 11.138}, "sites": [["Ca", "8l", 0, 0.1909, 0.2454], ["Ca", "8m", 0.3145, 0, 0.3429], ["Ca", "8n", 0.2862, 0.1751, 0], ["Ag", "2a", 0, 0, 0], ["Ag", "2c", 0.5, 0.5, 0], ["Au", "4g", 0, 0.3103, 0], ["Au", "4j", 0.5, 0, 0.1333]], "relaxed_in": "r²SCAN", "starting_structure": "a calculated one from the Alexandria database"}, "ground_state": {"method": "r²SCAN", "program": "dft", "energy_above_hull_meV_per_atom": 44, "magnetic_order": "none"}, "notes_on_the_results": {"notes": ["The plasma frequency is 2.62 eV along b, 2.45 along c and 2.23 along a, with a root mean square of 2.44. On their own k-mesh, these sums have 0.67 states per eV and atom at the Fermi level.", "The resistivity times λ is 27.0 × 10⁻¹⁶ Ω m² along b, 27.8 along c and 32.7 along a, with a harmonic mean of 29.0."]}, "run_times": {"this_property": ["r²SCAN single point with band energies, 15 runs (18 atoms, 96 k-points): from 14 s (bands at 30 k-points) to 3.6 min (bands at 844 k-points) on 16 vCPUs (Intel Xeon), summing to 27 min.", "BoltzTraP2, band interpolation and Boltzmann transport, 5 runs (18 atoms, 11 bands): from 2 s (30 irreducible k-points) to 16 s (1,148 irreducible k-points) on 4 vCPUs (AMD EPYC), summing to 31 s.", "BoltzTraP2, band interpolation and Boltzmann transport (18 atoms, 11 bands, 3,375 irreducible k-points): 40 s on 32 vCPUs (AMD EPYC).", "Together these used 7.6 vCPU-hours."]}}